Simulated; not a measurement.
{"formula": "La4Bi2Sb", "space_group": "I-42d", "property": "orbital make-up of the electronic states", "method": {"name": "r²SCAN+rVV10, with Löwdin's projections of the states", "program": "our DFT code", "known_error": "In our tests on 61 crystals, our DFT code and VASP agreed within 0.05 eV on a centre and 1 point on a share nine times in ten, but another choice of orbitals often changes a share by 10 to 60% of itself, and typically moves a centre by 0.1 eV, or by 0.3 for an early metal's d and 0.7 for a metal's p."}, "notes": ["Our DFT code projects the states on free atoms' orbitals, made orthogonal by Löwdin's method, and our own script averages over energy, so counts and shares are approximate.", "A shell's centre is the mean energy of the middle 80% of its filled states, over all its element's atoms, and its marks are the means around their 10% and 90% points. Its count includes its share of the bonds, so a formally empty shell has one too.", "Energies are from the Fermi level, and states are counted down to −12 eV, or −17 for La 5d, Bi 6s, Bi 6p, Sb 5s and Sb 5p. A shell may have gaps between its marks, so its centre is a mean and needn't be a level. Weight in a distant band can pull a mark far out, and the centre too.", "Densities of states are of both spins, and are converged to about 5%, except beside narrow peaks and in dips. Those at the Fermi level are averaged over about 0.1 eV, so beside a steep edge they take in its tail.", "The rest of the states lies in shells that aren't named, such as most elements' outer s, or in no orbital, as between the atoms. Most metals' empty p shells aren't projected on, so their neighbours' counts and shares take in part of that weight.", "The d shell of La is wide enough to take in part of the neighbours' states, so its weight in the filled states and at the Fermi level can be too high.", "The f shell of La is empty in the free atom, so its count is mixed in from other states, and its weight in the filled states and at the Fermi level depends much on the projection.", "These states are calculated without spin–orbit coupling, which would split Bi 6p and Sb 5p."], "caution": "The crystal's structure or ground state is in some doubt; see the notes after the results.", "structure": {"cell": {"a": 9.79, "c": 9.819}, "sites": [["La", "16e", 0.0704, 0.183, 0.3009], ["Bi", "8d", 0.3787, 0.25, 0.125], ["Sb", "4a", 0, 0, 0]], "relaxed_in": "r²SCAN+rVV10", "starting_structure": "a calculated one from the Alexandria database"}, "values": {"filled_shells": {"La 5d": {"electrons_per_atom": 2.1, "centre_eV": -2.05, "lower_mark_eV": null, "upper_mark_eV": -0.2}, "La 4f": {"electrons_per_atom": 0.1, "centre_eV": -1.66, "lower_mark_eV": -3.9, "upper_mark_eV": -0.2}, "Bi 6s": {"electrons_per_atom": 1.6, "centre_eV": -10.92, "lower_mark_eV": -11.1, "upper_mark_eV": -10.7}, "Bi 6p": {"electrons_per_atom": 3.6, "centre_eV": -2.48, "lower_mark_eV": -3.6, "upper_mark_eV": -1.7}, "Sb 5s": {"electrons_per_atom": 1.5, "centre_eV": -9.35, "lower_mark_eV": -9.4, "upper_mark_eV": -9.1}, "Sb 5p": {"electrons_per_atom": 3.6, "centre_eV": -2.62, "lower_mark_eV": -3.6, "upper_mark_eV": -1.8}}, "states_at_the_fermi_level_per_eV_per_atom": 0.93, "mean_states_per_eV_per_atom_in_ranges_from_the_fermi_level": {"−1.5 to 0 eV": 0.32, "−0.3 to 0 eV": 0.74, "0 to 0.3 eV": 0.87, "0 to 1.5 eV": 1.46}, "shares_at_the_fermi_level_percent": {"La 5d": 83, "La 4f": 6, "Bi 6p": 3, "Sb 5p": 2, "the rest": 6}, "states_at_the_fermi_level_per_eV_per_atom_of_its_element": {"La 5d": 1.35, "La 4f": 0.1, "Bi 6s": 0.008, "Bi 6p": 0.11, "Sb 5s": 0.008, "Sb 5p": 0.11}}, "ground_state": {"method": "r²SCAN+rVV10", "program": "our DFT code", "energy_above_hull_meV_per_atom": 17, "magnetic_order": "ferromagnetic"}, "notes_on_the_results": {"notes": ["Part of La 5d lies far down, among the s bands, which pull its lower mark down to −6.3 eV, so that isn't given as a value.", "Within 1.5 eV of the Fermi level the density of states, per eV and atom and averaged over about 0.1 eV, is highest (4.77) at the upper end of that range. Within 1.5 eV of the Fermi level it is lowest (0.003) at −0.95 eV.", "The remaining notes are on the crystal's structure and ground state.", "DFT often gives a metal weak moments that the real one lacks, so this one's may not be real."]}, "run_times": {"this_property": ["Our DFT code, r²SCAN+rVV10 single point with density of states (14 atoms, 5×5×5 k-mesh, 10×10×10 k-mesh for the density of states, spin-polarised): 3.8 min on 16 vCPUs (AMD EPYC)."]}}